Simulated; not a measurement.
{"formula": "TiSe2", "space_group": "P-3m1", "property": "relaxed structure and ground state", "method": {"name": "r²SCAN0", "program": "dft", "in_general": "The crystal is relaxed with density functional theory in a plane-wave PAW code, using r²SCAN0, a hybrid of r²SCAN with a quarter of exact exchange, with spin. DFT starts from a learned potential's guess (PET-MAD or PET-OMat) where that lies near the starting structure, and from the starting structure too where the guess goes far. A few collinear magnetic orders are tried wherever a moment survives, and the relaxation keeps the starting symmetry unless such an order lowers it. All this is at 0 K, for perfectly ordered crystals, without zero-point energy, spin–orbit coupling, a Hubbard U or long-range dispersion forces. Here r²SCAN relaxes each crystal first and searches its magnetic orders. r²SCAN0 then relaxes it again on a coarser k-mesh, and its energy is corrected to the usual mesh by the change that r²SCAN shows between the two. In HSE06, where we tested it, that leaves an error of about 2 meV per atom in an insulator, and up to 20 in a metal. Where both functionals give a crystal no moments and a gap of over 0.15 eV, and r²SCAN shows that the coarser mesh displaces its structure, that is corrected in the same way."}, "caution": "Some of these results are doubtful; see the notes after them.", "values": {"volume_Å3_per_atom": 23.28, "density_g_per_cm3": 4.89, "formation_energy_eV_per_atom": -1.372, "band_gap_eV": 0.89, "least_direct_gap_eV": 1.33, "magnetic_order": "none"}, "structure": {"cell": {"a": 3.563, "c": 6.354}, "sites": [["Ti", "1a", 0, 0, 0], ["Se", "2d", "1/3", "2/3", 0.2355]], "relaxed_in": "r²SCAN0", "starting_structure": "a measured one from the Crystallography Open Database", "before_relaxation": {"space_group": "P-3m1", "cell": {"a": 3.548, "c": 5.998}, "sites": [["Ti", "1a", 0, 0, 0], ["Se", "2d", "1/3", "2/3", 0.25]]}}, "measured": ["Measured at an unlisted temperature: a = 3.548 Å and c = 5.998 Å (Angewandte Chemie (German Edition) 60, 68, 1948; COD 1537860). The relaxed volume is 6.8% larger. In the measured cell, the relaxed fractional coordinates put every atom within 0.09 Å of its measured place."], "notes_on_the_results": {"notes": ["Relaxed TiSe₂: space group P-3m1, 3 atoms in the primitive cell, 23.28 Å³ per atom, 4.89 g/cm³", "Neighbours: Ti has 6 Se at 2.54 Å [TiSe₆ octahedron]. Se has 3 Ti at 2.54 Å. The shortest Ti–Ti distance is 3.56 Å.", "The strongest bonds, judged by their lengths, form layers, and the shortest contact between those is Se–Se at 3.94 Å.", "Formation energy: −1.372 eV per atom, from ω-Ti (space group P6/mmm, ferrimagnetic in the lowest state that our search found in r²SCAN0, unlike the real metal; r²SCAN0 puts this form 99 meV per atom lower than hcp Ti) and trigonal Se (space group P3_121).", "Magnetism: no moments. No lower state with moments came from a search in r²SCAN, or from a start with high spins in r²SCAN0.", "r²SCAN0 began from r²SCAN's result, and ran on a coarser k-mesh. r²SCAN makes this crystal a metal, unlike r²SCAN0, so it can't correct the energy for that mesh, which may leave it off by up to about 20 meV per atom.", "r²SCAN had relaxed the crystal to 23.12 Å³ per atom.", "Band gap (r²SCAN0): 0.89 eV, indirect, from Γ to L. The least direct gap is 1.33 eV, at Γ. On this structure r²SCAN has no gap. r²SCAN0 is meant for wide gaps. In our tests, those that it put under 5 eV were 0.8 eV too wide on average."], "on_the_method": {"caveats": ["On this structure r²SCAN has no gap. r²SCAN0 is meant for wide gaps. In our tests, those that it put under 5 eV were 0.8 eV too wide on average."]}}, "run_times": {"this_calculation": ["r²SCAN single point, 6 runs (3 atoms): from 3 s (375 k-points) to 14 s (3,600 k-points) on 4 vCPUs, summing to 49 s.", "r²SCAN relaxation (3 atoms, 648 k-points, 7 steps): 20 s on 4 vCPUs (AMD EPYC).", "r²SCAN relaxation (3 atoms, 3,600 k-points, 6 steps): 50 s on 16 vCPUs (AMD EPYC).", "r²SCAN0 single point, 6 runs (3 atoms): from 7 s (243 k-points) to 76 s (375 k-points, spin-polarised) on 16 vCPUs, summing to 4.0 min.", "PBEsol+U single point (3 atoms, 48 k-points, spin-polarised): 3 s on 4 vCPUs (AMD EPYC).", "r²SCAN0 relaxation (3 atoms, 375 k-points, 6 steps): 2.3 min on 16 vCPUs (AMD EPYC).", "r²SCAN single point with band energies, 2 runs (3 atoms, 726 k-points): 5 s (bands at 27 k-points) and 9 s (bands at 375 k-points) on 4 vCPUs (AMD EPYC).", "r²SCAN single point with band energies (3 atoms, 726 k-points, bands at 1,120 k-points): 4 s on 16 vCPUs (AMD EPYC).", "r²SCAN0 single point with band energies (3 atoms, 243 k-points, bands at 8 k-points): 38 s on 16 vCPUs (AMD EPYC).", "Together these used 2.2 vCPU-hours."]}}